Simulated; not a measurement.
{"formula": "CsV3F9", "space_group": "P6/mmm", "property": "band gap", "method": {"name": "HSE06, without phonons or spin–orbit coupling", "program": "dft", "known_error": "In our tests HSE06 and r²SCAN disagreed on which magnets are half-metals, as on Co₂MnSi and Co₂FeSi, and we have no test of one spin's gap against measurement."}, "notes": ["HSE06 exaggerates a metal's splitting of the spins, and can make a half-metal of one that really has no such gap, or no moments.", "The calculation keeps the crystal's symmetry, so it could miss a gap that needs orbitals or charges to order, or atoms to pair.", "The remaining notes are on the crystal's structure and ground state.", "r²SCAN+U can choose the wrong magnetic order, or give one to a crystal that really has none."], "caution": "The crystal's structure or ground state is in some doubt; see the notes after the results.", "structure": {"cell": {"a": 7.543, "c": 3.92}, "sites": [["Cs", "1a", 0, 0, 0], ["V", "3g", 0.5, 0, 0.5], ["F", "3f", 0.5, 0, 0], ["F", "6m", 0.2031, 0.4062, 0.5]], "relaxed_in": "r²SCAN+U (U = 1 eV on V)", "starting_structure": "a calculated one from the Alexandria database"}, "values": {"band_gap_eV": 0.0, "gap_of_one_spin_eV": 8.62, "sizes_of_the_largest_moments_within_atomic_spheres_μB": {"V": 1.79}}, "ground_state": {"method": "r²SCAN+U", "program": "dft", "energy_above_hull_meV_per_atom": 0, "band_gap_eV": 0.0, "magnetic_order": "ferromagnetic"}, "notes_on_the_results": {"notes": ["It is a half-metal in HSE06: the minority spin has a gap of 8.62 eV, with the Fermi level about 6.3 eV above the gap's lower edge.", "In r²SCAN+U it is a half-metal too.", "The remaining notes are on the crystal's structure and ground state.", "The crystal comes out as a metal with its U, which suits insulators: a U favours moments, and an order of charges or orbitals that would open a gap can be missed."]}, "run_times": {"this_property": ["HSE06 single point with band energies, 2 runs (13 atoms, 112 k-points, bands at 6 k-points, spin-polarised): 61 to 88 s each on 16 vCPUs (Intel Xeon).", "PBEsol+U single point, 2 runs (13 atoms, 16 k-points, spin-polarised): 12 to 13 s each on 4 vCPUs (Intel Xeon).", "PBEsol+U search for the lowest filling of the orbitals (13 atoms, 16 k-points, spin-polarised, light settings): 6.6 min on 4 vCPUs (Intel Xeon).", "Together these used 68 vCPU-minutes."]}}